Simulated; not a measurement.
{"formula": "Fe3Co", "space_group": "R-3m", "property": "relaxed structure and formation energy", "method": {"name": "r²SCAN", "program": "dft", "known_error": "On magnetic metals in our tests, it missed measured formation enthalpies by 0.08 eV per atom and volumes by 2% on average. Its competing phases and elements may have used one too. Put on one zero, their energies agreed within 0.13 meV per atom in nine of ten, but about one magnetic run in fifty ended in another state."}, "notes": ["A learned potential took the relaxation's first steps, and DFT finished it. No distortion of lower symmetry was looked for, except any that an order of spins or orbitals brings, so the crystal may be unstable against one.", "The hull is built from a list of measured and predicted phases of these elements, in the same method. Most of those were relaxed by a learned potential and then loosely by DFT, which in a few left the potential's cell as it was.", "In our tests the cohesive energies of 22 transition metals missed by 0.4 eV per atom on average, and a compound carries its elements' errors in proportion.", "The states at the Fermi level are averaged over about 0.1 eV.", "The formation energy is relative to ferromagnetic bcc Fe and ferromagnetic fcc Co (lower in r²SCAN than its usual form).", "r²SCAN puts the magnetic metals Cr, Fe and Co too low in energy beside many of their compounds, so one that has been made can seem unstable, most of all where that element is among its competing phases. In our tests, the formation energies of CoSb, Co₂P, Zr₂Co, HfCo₂, FeGe, FeSi and Cr₃Si lay about 0.1 to 0.2 eV per atom above measured ones, but those of Pt's alloys with Cr or Fe (CrPt₃, FePt, FePt₃ and Fe₃Pt) lay about as far below.", "r²SCAN can give a metal moments that are too large, or that the real one lacks, and can choose the wrong order."], "values": {"formation_energy_eV_per_atom": -0.102, "energy_above_hull_meV_per_atom": 29, "cohesive_energy_eV_per_atom": 4.78, "band_gap_eV": 0.0, "states_at_fermi_level_per_eV_per_atom": 0.32, "unenhanced_sommerfeld_coefficient_mJ_per_K2_per_mol_of_atoms": 0.75, "density_g_per_cm3": 8.19, "volume_Å3_per_atom": 11.47, "magnetic_order": "ferromagnetic", "kind_of_order_is_decided_in_this_method": true, "net_moment_μB_per_formula_unit": 9.81, "dimensions_of_bonding": 3, "is_polar": false, "nearest_neighbours_Å": {"Fe–Co": 2.46, "Fe–Fe": 2.46}, "neighbours": {"Fe": "10 Fe (4 at 2.46, 2 at 2.47 and 4 at 2.84 Å) and 4 Co (2 at 2.46 and 2 at 2.84 Å)", "Co": "12 Fe (6 at 2.46 and 6 at 2.84 Å) and 2 Co at 2.47 Å"}, "lowest_mixture_of_other_formulas": [{"formula": "Fe5Co2", "space_group": "R-3m", "share_of_atoms": 0.583, "formation_energy_eV_per_atom": -0.146, "structure_is_from": "Alexandria"}, {"formula": "Fe4Co", "space_group": "I4/mmm", "share_of_atoms": 0.417, "formation_energy_eV_per_atom": -0.109, "structure_is_from": "Alexandria"}], "energy_above_that_mixture_meV_per_atom": 29}, "measured": ["Measured on Fe0.75Co0.25 (alloy, Im-3m): saturation moment per atom 2.45 μB (magnetization).", "Measured on Fe3Co (phase not stated): saturation moment per atom 2.5 μB (approximate peak value of Fe-Co alloys near this composition)."], "structure": {"cell": {"a": 8.02, "c": 2.472}, "sites": [["Fe", "9d", 0.5, 0, 0.5], ["Co", "3b", 0, 0, 0.5]], "relaxed_in": "r²SCAN", "before_relaxation": {"source": "a calculated one from the Alexandria database", "space_group": "R-3m", "cell": {"a": 8.039, "c": 2.471}, "sites": [["Fe", "9d", 0.5, 0, 0.5], ["Co", "3b", 0, 0, 0.5]]}}, "notes_on_the_results": {"notes": ["Another structure of this formula, one from the Materials Project in space group P4/mmm, lies 23 meV per atom below the crystal. That structure has a formation energy of −0.125 eV per atom and 11.5 Å³ per atom, and is listed with 4 atoms in its primitive cell. On its own mesh of k-points, that structure's gap is zero in r²SCAN."]}, "run_times": {"relaxation_and_ground_state": ["The learned potential PET-OMat, first guess at the structure, which DFT may not use (4 atoms): 9 s on 4 vCPUs (AMD EPYC).", "r²SCAN single point, 6 runs: from 7 s (4 atoms, 189 k-points, spin-polarised) to 20 s (4 atoms, 1,024 k-points, spin-polarised, light settings) on 4 vCPUs (AMD EPYC), summing to 69 s.", "r²SCAN single point, 4 runs (8 atoms, spin-polarised): from 8 s (8×8×8 k-mesh, light settings) to 24 s (990 k-points) on 16 vCPUs (AMD EPYC), summing to 52 s.", "r²SCAN relaxation (4 atoms, 1,024 k-points, spin-polarised, 6 steps): 17 s on 4 vCPUs (AMD EPYC).", "r²SCAN relaxation, 4 runs (spin-polarised): from 21 s (8 atoms, 416 k-points, 6 steps) to 29 s (4 atoms, 1,024 k-points, 10 steps) on 16 vCPUs (AMD EPYC), summing to 96 s.", "r²SCAN single point, 2 runs (spin-polarised, light settings): 96 s (4 atoms, 1,024 k-points) and 2.3 min (8 atoms, 8×8×8 k-mesh) on 4 vCPUs (AMD EPYC).", "r²SCAN single point (8 atoms, 512 k-points, spin-polarised, light settings): 94 s on 16 vCPUs (AMD EPYC).", "r²SCAN single point with band energies (4 atoms, 5,488 k-points, bands at 485 k-points, spin-polarised): 24 s on 16 vCPUs (AMD EPYC).", "Together these used 93 vCPU-minutes."]}}